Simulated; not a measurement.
{"formula": "Gd4Si2O7S3", "space_group": "I4_1/amd", "property": "electric field gradients and quadrupole couplings", "method": {"name": "r²SCAN", "program": "dft", "known_error": "In our tests on 74 crystals, none a known magnet or with a U, 83 quadrupole couplings lay typically 10% from the measured ones, but small ones can be far off, and in four salts with nearly degenerate d orbitals Fe's Mössbauer splittings were mostly 1.6 to 3 times too large."}, "notes": ["The gradients are for atoms at rest. Vzz is the tensor's principal value of largest size. A coupling is the size of eQVzz/h, for the isotope's tabulated quadrupole moment Q (Stone, IAEA, INDC(NDS)-0833, 2021). A site's number counts its element's sites in the structure's order.", "Spin–orbit coupling is left out, which can move the gradients at and beside Gd. In our tests it moved some heavy elements' by next to nothing, and Bi's in Bi₂Se₃ by over half.", "The gradient at Gd1 and Gd2 is less sure than the known error says: in our tests on three metals, Gd's was 0.4 to 1.6 times the measured one.", "The gradients are those of the magnetic state, whose order, uneven filling of the orbitals or slight distortion can give a site a gradient or an asymmetry that the structure's symmetry forbids. Where it makes a site's atoms differ, the largest is given. An NQR line leaves out the hyperfine field of that order, which would split it.", "The remaining notes are on the crystal's structure and ground state.", "The gap in r²SCAN is typically 20 to 30% too narrow, by our tests.", "r²SCAN can choose the wrong magnetic order, or give one to a crystal that really has none."], "caution": "Some of these results are doubtful; see the notes after them.", "structure": {"origin_choice": 2, "cell": {"a": 11.775, "c": 13.828}, "sites": [["Gd", "16g", 0.1717, 0.4217, 0.875], ["Gd", "16h", 0, 0.0135, 0.342], ["Si", "16h", 0, 0.1252, 0.0969], ["O", "8e", 0, 0.25, 0.1476], ["O", "16h", 0, 0.0198, 0.1744], ["O", "32i", 0.121, 0.1092, 0.0423], ["S", "4a", 0, 0.75, 0.125], ["S", "4b", 0, 0.25, 0.375], ["S", "16f", 0.3527, 0, 0]], "relaxed_in": "r²SCAN", "starting_structure": "a measured one from the Crystallography Open Database"}, "values": {"sites": {"Gd1": {"Vzz_1e21_V_per_m2": -8.7, "asymmetry": 0.92, "isotope": "155Gd", "quadrupole_coupling_size_MHz": 267, "highest_NQR_line_MHz": 151}, "Gd2": {"Vzz_1e21_V_per_m2": -17.8, "asymmetry": 0.07, "isotope": "155Gd", "quadrupole_coupling_size_MHz": 547, "highest_NQR_line_MHz": 274}, "Si": {"Vzz_1e21_V_per_m2": -2.62, "asymmetry": 0.97}, "O1": {"Vzz_1e21_V_per_m2": 7.37, "asymmetry": 0.22, "Vzz_axis": "at right angles to c", "isotope": "17O", "quadrupole_coupling_size_MHz": 4.56, "highest_NQR_line_MHz": 1.35}, "O2": {"Vzz_1e21_V_per_m2": 3.52, "asymmetry": 0.57, "Vzz_axis": "towards a neighbouring Si", "isotope": "17O", "quadrupole_coupling_size_MHz": 2.18, "highest_NQR_line_MHz": 0.619}, "O3": {"Vzz_1e21_V_per_m2": 4.14, "asymmetry": 0.42, "Vzz_axis": "towards a neighbouring Si", "isotope": "17O", "quadrupole_coupling_size_MHz": 2.56, "highest_NQR_line_MHz": 0.743}, "S1": {"Vzz_1e21_V_per_m2": -5.2, "asymmetry": 0.0, "isotope": "33S", "quadrupole_coupling_size_MHz": 8.72, "highest_NQR_line_MHz": 4.36}, "S2": {"Vzz_1e21_V_per_m2": -5.19, "asymmetry": 0.0, "isotope": "33S", "quadrupole_coupling_size_MHz": 8.7, "highest_NQR_line_MHz": 4.35}, "S3": {"Vzz_1e21_V_per_m2": 3.56, "asymmetry": 0.12, "isotope": "33S", "quadrupole_coupling_size_MHz": 5.97, "highest_NQR_line_MHz": 2.99}}}, "ground_state": {"method": "r²SCAN", "program": "dft", "energy_above_hull_meV_per_atom": 0, "magnetic_order": "ferrimagnetic", "kind_of_order_is_decided_in_this_method": false}, "notes_on_the_results": {"notes": ["By Löwdin's projections, O1's p orbital along the axis of Vzz holds 1.60 electrons, and the two across it 1.79 each on average; O2's p orbital along the axis of Vzz holds 1.64 electrons, and the two across it 1.72 each on average; O3's p orbital along the axis of Vzz holds 1.63 electrons, and the two across it 1.73 each on average. These counts move charge from anions to cations, so they compare only between sites with like neighbours, and to about 0.03 electron. In our tests an imbalance of under 0.2 electron followed the gradient poorly.", "Where the asymmetry is near 1, Vzz's sign and axis say little.", "The remaining notes are on the crystal's structure and ground state.", "The magnetic order is undecided, since the lowest states are too close to rank with confidence. Its opposed Gd moments are equal, as in an antiferromagnet, and it counts as ferrimagnetic only because no symmetry relates their sites."]}, "run_times": {"this_property": ["r²SCAN single point with electric field gradients (64 atoms, 4×4×4 k-mesh, spin-polarised): 2.9 min on 16 vCPUs (AMD EPYC).", "r²SCAN single point (64 atoms, 4×4×4 k-mesh, spin-polarised): 3.8 min on 16 vCPUs (AMD EPYC).", "Together these used 1.8 vCPU-hours."]}}